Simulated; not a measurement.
{"formula": "Ca2Fe(BO3)2", "space_group": "P-1", "property": "magnetic ordering temperature, exchange couplings and magnons", "method": {"name": "r²SCAN+U (U = 2.5 eV on Fe) fit to collinear orders' energies, with a classical Monte Carlo", "program": "The DFT code and UppASD 6.0.2", "known_error": "On oxides and fluorides with a U it was mostly too low, and came within a quarter of the measured ordering temperature for 7 of 9 in our first test but only 1 of 11 in a second, where it gave 0.1 to 2 times the measured one, and it was far too high for a ferromagnetic iodide."}, "notes": ["The couplings are from the energies of collinear orders, with the relaxed crystal held. 14 runs were made, in cells of up to 22 atoms. The k-meshes have 40 to 48 points.", "They are fitted to E = −Σ J e·e over pairs of unit vectors, so a positive J favours parallel spins. There are 7 couplings, out to 7.7 Å, which take in those of longer bonds. They have as many terms as there are energies, so nothing tests the fit.", "The magnons are from linear spin-wave theory without anisotropy.", "The Curie–Weiss temperature is much rougher than an ordering temperature, and can have the wrong sign where couplings compete.", "A coupling's neighbours are the number of such pairs that an atom of its first site has, on average.", "With the same couplings, quantum spins S would have mean-field and Curie–Weiss temperatures (S + 1)/S times as large as these classical ones.", "With a U the couplings and magnons may still be too strong. Classical spins order too low, which can hide that in the temperature.", "The remaining notes are on the crystal's structure and ground state.", "In our tests on oxides, the gap in r²SCAN with a U missed measured ones by 0.5 eV on average, and was about as often too wide as too narrow.", "r²SCAN+U can choose the wrong magnetic order, or give one to a crystal that really has none."], "caution": "The crystal's structure or ground state is in some doubt; see the notes after the results.", "structure": {"cell": {"a": 5.062, "b": 5.061, "c": 6, "alpha": 64.49, "beta": 87.95, "gamma": 59.84}, "sites": [["Ca", "2i", 0.1943, 0.5261, 0.6873], ["Fe", "1a", 0, 0, 0], ["B", "2i", 0.4538, 0.2063, 0.2438], ["O", "2i", 0.2225, 0.0125, 0.6837], ["O", "2i", 0.2691, 0.1485, 0.1378], ["O", "2i", 0.3243, 0.5022, 0.2731]], "relaxed_in": "r²SCAN+U (U = 2.5 eV on Fe)", "starting_structure": "a calculated one from the Alexandria database"}, "values": {"neel_temperature_K": 11, "mean_field_temperature_K": 21, "curie_weiss_temperature_K": -20, "model_keeps_the_order": true, "magnon_bandwidth_meV": 2.8, "fastest_magnon_speed_km_per_s": 1.8, "slowest_magnon_speed_km_per_s": 0.47, "mean_spins_with_what_they_induce_μB": {"Fe": 4.0}, "chief_couplings": [{"pair": "Fe–Fe", "distance_Å": 5.06, "neighbours": 2, "spins": "opposed", "J_meV": -2.19}, {"pair": "Fe–Fe", "distance_Å": 5.06, "neighbours": 2, "spins": "opposed", "J_meV": -0.14}, {"pair": "Fe–Fe", "distance_Å": 5.06, "neighbours": 2, "spins": "parallel", "J_meV": 0.06}, {"pair": "Fe–Fe", "distance_Å": 5.96, "neighbours": 2, "spins": "opposed", "J_meV": -0.3}, {"pair": "Fe–Fe", "distance_Å": 6.0, "neighbours": 2, "spins": "parallel", "J_meV": 0.02}, {"pair": "Fe–Fe", "distance_Å": 6.12, "neighbours": 2, "spins": "opposed", "J_meV": -0.03}, {"pair": "Fe–Fe", "distance_Å": 7.71, "neighbours": 2, "spins": "parallel", "J_meV": -0.06}]}, "ground_state": {"method": "r²SCAN+U", "program": "dft", "energy_above_hull_meV_per_atom": 27, "magnetic_order": "antiferromagnetic"}, "notes_on_the_results": {"notes": ["All of one atom's couplings add up to: Fe +5.35 meV. In such a sum each counts as positive where it favours this order. In the model, parallel spins lie 5.3 meV per spin above this order, with the structure held.", "In the model this order is stable against every small turn, so no spiral, canting or other order lies lower.", "The remaining notes are on the crystal's structure and ground state.", "The lowest calculated mixture of competing phases rests on the fitted energy of Fe, with which that metal's compounds are usually off by 0.1 eV for each of its atoms, and seldom by over 0.3. Alloys and other metal-rich compounds of Fe are left out in r²SCAN+U, and one of them might lower the mixture."]}, "run_times": {"this_property": ["r²SCAN+U single point, 14 runs (22 atoms, spin-polarised): from 7 s (48 k-points) to 23 s (40 k-points) on 16 vCPUs, summing to 3.8 min.", "UppASD, classical Heisenberg Monte Carlo temperature scan with the model's ground state and spin waves (2 spins and 14 couplings per cell, supercells of some thousands of spins): 26 s on 16 vCPUs (AMD EPYC).", "Together these used 68 vCPU-minutes."]}}